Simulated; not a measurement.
{"material": "amorphous Si₇₀Ba₃₀ oxide", "family": "silicate glasses and oxynitrides", "design": {"base": "Si", "second": "Ba", "second_percent": 30, "third": null, "third_percent": 0, "fourth": null, "fourth_percent": 0, "nitrogen": 0}, "nominal_atomic_percent": {"Ba": 11.11, "O": 62.96, "Si": 25.93}, "method": "The learned potential PET-MAD-S 1.6 cooled 6 melts of about 100 atoms (starting temperature 3900 to 4400 K) at 86 to 97 K/ps, with its pressure corrected to DFT's, to 45% of their starting temperature, and then to 300 K in a few ps. r²SCAN+rVV10 then relaxed each glass's atoms and volume at 0 K. Springs kept the hot anions from pairing. So fast a quench leaves more disorder than a real glass has, and the composition may really crystallise or unmix. VASP then calculated the cells in r²SCAN+rVV10 at one k-point, without spin. A cell counts as relaxed if no force is over 0.15 eV/Å. A learned potential proposes how the ions follow a strain or a field, and directions in which it slides are pinned. That can leave one cell's modulus a fifth too high. The moduli are Voigt's averages, an upper bound. Neighbours are counted within 1.32 times the cation's usual distance to its three nearest anions, and their means are over the cations. The mean bond length averages each kind of bond's median. The formation energy is from the elements' crystals and molecules, whose runs had their own cutoff and k-meshes, with no correction. The electrons' responses are plain r²SCAN's. The spectrum is of independent electrons on a finer mesh, with the empty bands raised by HSE06's shift. Tauc's line is fitted where α is 30,000 to 200,000 per cm, and no gap is given where it ends well below the cells' lowest transitions. The index is at 633 nm, from ε∞ in a finite field, with that spectrum's dispersion.", "check_against_measurements": {"summary": "Against measurements on dense films and bulk glasses of oxides and oxynitrides, this method's mean error, and its root-mean-square error in a change, were: density 1% low and 5% (45 cases); Young's modulus 18% low and 21% (29 cases); index 1% high and 3% (34 cases); dielectric constant κ 3% low and 37% (76 cases); Tauc gap 13% low and 23% (31 cases, and 1 with no value). Over amorphous materials of all sorts, they were 1% high and 2% for 50 bond lengths, and 1% high and 13% for 53 coordination numbers. No formation energy or thermal conductivity was compared.", "properties": {"density": {"bar": "met", "least_change_taken_as_resolved": "12%"}, "Young's modulus": {"bar": "missed, with an error in a change of 21% (23% among films), against a bar of 11% and 64% for predicting no change", "least_change_taken_as_resolved": "26%"}, "refractive index": {"bar": "missed, with an error in a change of 4.1% among films, against a bar of 3.5% and 19% for predicting no change", "least_change_taken_as_resolved": "7%"}, "dielectric constant κ": {"bar": "missed, with an error in a change of 37% (45% among films), against a bar of 15% and 90% for predicting no change", "least_change_taken_as_resolved": "57%"}, "Tauc gap": {"bar": "missed, with an error in a change of 23%, against a bar of 9% and 39% for predicting no change", "least_change_taken_as_resolved": "26%"}, "mean bond length": {"bar": "missed, with an error in a change of 2.7% among films, against a bar of 2% and 22% for predicting no change", "least_change_taken_as_resolved": "4%"}, "mean coordination number": {"bar": "missed, with an error in a change of 13% (15% among films), against a bar of 10% and 69% for predicting no change", "least_change_taken_as_resolved": "17%"}}}, "density_g_per_cm3": {"mean": 3.481, "standard_error": 0.03, "cells": 6}, "youngs_modulus_gpa": {"mean": 53.766, "standard_error": 3.343, "cells": 6}, "refractive_index": {"mean": 1.602, "standard_error": 0.002, "cells": 4}, "static_dielectric_constant": {"mean": 7.484, "standard_error": 0.235, "cells": 4}, "tauc_gap_ev": {"mean": 6.136, "standard_error": 0.201, "cells": 4}, "mean_coordination": {"mean": 5.036, "standard_error": 0.08, "cells": 6}, "mean_bond_length_angstrom": {"mean": 2.157, "standard_error": 0.019, "cells": 6}, "formation_energy_ev_per_atom": {"mean": -3.109, "standard_error": 0.006, "cells": 6}, "reuss_lower_bound_on_youngs_modulus_gpa": 41.482, "neighbours": {"Ba": {"O": {"number": 7.448, "median_distance_angstrom": 2.816}}, "O": {"Ba": {"number": 1.317, "median_distance_angstrom": 2.816}, "Si": {"number": 1.646, "median_distance_angstrom": 1.629}}, "Si": {"O": {"number": 4.0, "median_distance_angstrom": 1.629}}}, "spectrum": {"note": "Near and below the gap it includes the defect states that so fast a quench leaves.", "photon_energy_ev": [5.1, 5.6, 6.1, 6.6, 7.1, 7.6, 8.1, 8.6, 9.1], "epsilon_2": [0.006, 0.013, 0.04, 0.102, 0.215, 0.435, 0.729, 1.158, 1.546]}, "notes_on_the_results": {"remarks": ["HSE06's highest filled and lowest empty levels at Γ, which may be a defect's, lie 4.25, 5.66, 5.59, 5.51 eV apart in the cells. It puts the six levels on each side of the gap 1.06 eV further apart, on average, than r²SCAN does.", "Tauc's line is fitted to the cells' mean r²SCAN spectrum of independent electrons, raised by that much, where α is 30,000 to 200,000 cm⁻¹. α first reaches 10,000 cm⁻¹ at 6.25 eV and 100,000 cm⁻¹ at 7.70 eV.", "The cells' own indices are 1.602, 1.602, 1.595, 1.607, and those cells' mean density is 3.470 g/cm³."]}, "run_times": ["melt and quench on the learned potential PET-MAD-S 1.6 (with VASP's single points, to correct its pressure), 6 runs (100 to 102 atoms): 6,418 to 8,097 s each on 4 vCPUs (AMD EPYC).", "r²SCAN+rVV10 relaxation in VASP, 6 runs (100 to 102 atoms): 406 to 955 s each on 16 vCPUs (AMD EPYC, Intel Xeon).", "r²SCAN response to a field in VASP, 4 runs (100 atoms): 1,540 to 2,280 s each on 16 vCPUs (AMD EPYC).", "r²SCAN+rVV10 force constants in VASP, 4 runs (100 atoms): 793 to 1,012 s each on 16 vCPUs (AMD EPYC).", "r²SCAN+rVV10 elastic constants in VASP, 6 runs (100 to 102 atoms): 1,053 to 1,857 s each on 16 vCPUs (AMD EPYC).", "HSE06 levels in VASP, 4 runs (100 atoms): 206 to 255 s each on 16 vCPUs (AMD EPYC, Intel Xeon).", "r²SCAN optical spectrum in VASP, 4 runs (100 atoms): 782 to 1,418 s each on 16 vCPUs (AMD EPYC)."]}